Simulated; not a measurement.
{"formula": "YBi2PuO8", "space_group": "C2/m", "property": "band gap", "method": {"name": "HSE06, without phonons or spin–orbit coupling", "program": "dft", "known_error": "We have no test on such magnets, and in our tests on four magnetic dioxides of actinides HSE06 missed the measured gap by 0.3 eV on average."}, "notes": ["Whether the gap is direct is judged in the zone of the magnetic cell, which is twice as large as the crystal's primitive cell and folds its bands.", "Spin–orbit coupling, which is left out, splits a partly filled f shell, and may change this gap markedly.", "The remaining notes are on the crystal's structure and ground state.", "A partly filled 5f shell has several states in r²SCAN, and a calculation can end in one that is up to 0.1 eV per atom above the lowest, with another gap and another ranking of the magnetic orders.", "r²SCAN puts the filled 5f levels of plutonium too high and the empty ones too low, so the real gap may be much wider than r²SCAN's, as it was by 1.5 to 2 eV in our tests of three dioxides.", "r²SCAN can choose the wrong magnetic order, or give one to a crystal that really has none."], "caution": "The crystal's structure or ground state is in some doubt; see the notes after the results.", "values": {"band_gap_eV": 2.02, "gap_type": "indirect", "least_direct_gap_eV": 2.11, "band_gap_with_spin_orbit_eV": null}, "structure": {"cell": {"a": 7.538, "b": 7.407, "c": 6.988, "beta": 92.04}, "sites": [["Y", "2a", 0, 0, 0], ["Bi", "4i", 0.4745, 0, 0.7632], ["Pu", "2c", 0, 0, 0.5], ["O", "4g", 0, 0.3093, 0], ["O", "4h", 0, 0.2511, 0.5], ["O", "4i", 0.1628, 0, 0.2882], ["O", "4i", 0.1916, 0, 0.7565]], "relaxed_in": "r²SCAN", "starting_structure": "a calculated one from the Alexandria database"}, "ground_state": {"method": "r²SCAN", "program": "dft", "energy_above_hull_meV_per_atom": 93, "band_gap_eV": 1.18, "band_gap_with_spin_orbit_eV": 0.96, "magnetic_order": "antiferromagnetic"}, "notes_on_the_results": {"notes": ["HSE06 with spin–orbit coupling isn't set up here for magnets. The change that the coupling makes in r²SCAN would leave a gap of 1.80 eV, but what it does to this partly filled shell there needn't hold in HSE06.", "The remaining notes are on the crystal's structure and ground state.", "The ground state's moments on plutonium are the spins alone, without the orbital moments that spin–orbit coupling brings. The real moments on plutonium, and their order, may be quite different, or they may vanish."]}, "run_times": {"this_property": ["HSE06 single point with band energies, 2 runs (24 atoms, 16 k-points, bands at 3 k-points, spin-polarised): 6.5 to 7.5 min each on 16 vCPUs (Intel Xeon).", "PBEsol+U single point, 2 runs (24 atoms, 8 k-points, spin-polarised): 21 to 30 s each on 4 vCPUs (Intel Xeon).", "PBEsol+U search for the lowest filling of the orbitals (24 atoms, 8 k-points, spin-polarised, light settings): 2.5 min on 4 vCPUs (Intel Xeon).", "Together these used 4.0 vCPU-hours."]}}